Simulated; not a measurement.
{"formula": "BaBiSb", "space_group": "P2_1/m", "property": "electric field gradients and quadrupole couplings", "method": {"name": "r²SCAN+rVV10", "program": "dft", "known_error": "In our tests on 74 crystals, 83 quadrupole couplings of various elements lay typically 10% from the measured ones, and within 25% four times in five, though small ones can be far off."}, "notes": ["The gradients are for atoms at rest. Vzz is the tensor's principal value of largest size. A coupling is the size of eQVzz/h, for the isotope's tabulated quadrupole moment Q (Stone, IAEA, INDC(NDS)-0833, 2021, and for Bi arXiv:2503.19488). The gradients are calculated with harder PAW data than usual, which can change the gradients at elements other than Bi by about a tenth.", "Spin–orbit coupling is left out, which can move the gradients at and beside Bi and Sb. In our tests it moved some heavy elements' by next to nothing, and Bi's in Bi₂Se₃ by over half."], "caution": "Some of these results are doubtful; see the notes after them.", "structure": {"cell": {"a": 5.155, "b": 4.495, "c": 9.623, "beta": 102.55}, "sites": [["Ba", "2e", 0.0877, 0.25, 0.2063], ["Bi", "2e", 0.6897, 0.25, 0.4794], ["Sb", "2e", 0.4553, 0.25, 0.8991]], "relaxed_in": "r²SCAN+rVV10", "starting_structure": "a calculated one, made by putting other elements into a structure from the Materials Project or the Crystallography Open Database and relaxing it with the learned potential PET-OMat"}, "values": {"sites": {"Ba": {"Vzz_1e21_V_per_m2": 3.3, "asymmetry": 0.09, "isotope": "137Ba", "quadrupole_coupling_size_MHz": 18.8, "highest_NQR_line_MHz": 9.42}, "Bi": {"Vzz_1e21_V_per_m2": -90.2, "asymmetry": 0.22, "Vzz_axis": "at 90° to its shortest bond (to Bi)", "isotope": "209Bi", "quadrupole_coupling_size_MHz": 921, "highest_NQR_line_MHz": 153}, "Sb": {"Vzz_1e21_V_per_m2": -46.8, "asymmetry": 0.2, "isotope": "121Sb", "quadrupole_coupling_size_MHz": 615, "highest_NQR_line_MHz": 183}}}, "ground_state": {"method": "r²SCAN+rVV10", "program": "dft", "energy_above_hull_meV_per_atom": 0, "magnetic_order": "none"}, "notes_on_the_results": {"notes": ["By Löwdin's projections, Bi's p orbital along the axis of Vzz holds 1.39 electrons, and the two across it 0.97 each on average. These counts move charge from anions to cations, so they compare only between sites with like neighbours, and to about 0.03 electron. In our tests such counts followed large changes of a gradient, but not always those of about 10%.", "At Ba and Sb, a coarser mesh of k-points may change the gradient by up to a quarter, or by 0.04 × 10²¹ V/m² where it is small.", "The remaining notes are on the crystal's structure and ground state.", "Learned potentials relaxed some other structures of this formula and put them higher, and DFT didn't calculate them, so one may still be lower."]}, "run_times": {"this_property": ["r²SCAN+rVV10 single point with electric field gradients, 2 runs (6 atoms, 800 eV cutoff): 47 s (900 k-points) and 82 s (1,764 k-points) on 16 vCPUs (AMD EPYC).", "r²SCAN+rVV10 single point (6 atoms, 432 k-points): 13 s on 16 vCPUs (AMD EPYC).", "Together these used 38 vCPU-minutes."]}}